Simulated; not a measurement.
{"step": "O–H → H on another O, sought towards the channel's middle, in a cell of charge +1", "site": "one of the stack's own O atoms", "place": "0.3 Å into the amorphous SiO₂ from interface 1, amorphous InGaZnO₄ under amorphous SiO₂", "stack": "amorphous SiO₂ on amorphous InGaZnO₄", "series": ["a proton's hop in amorphous SiO₂, towards the channel's middle, in a stack of amorphous SiO₂ on amorphous InGaZnO₄, by its depth at interface 1, amorphous InGaZnO₄ under amorphous SiO₂"], "model": "The clean cell has 245 atoms and is 11.0 × 11.0 Å in the plane. It repeats 14 Å of amorphous InGaZnO₄ and 12 Å of amorphous SiO₂, with no vacuum. The periodic stack has 14 Å of amorphous InGaZnO₄ and 12 Å of amorphous SiO₂, with two abrupt interfaces and no hydrogen. Both glasses were melted and quenched together, with walls to keep their cations from mixing, on the learned potential NEP89, and then annealed on the learned potential PET-MAD, while a restraint kept the layers from polarising along the normal. This one was chosen from 8 that r²SCAN relaxed, by their energies, gaps, built-in fields and odd coordinations. r²SCAN aged it by keeping whichever of 644 local disturbances lowered it, and relaxed its atoms and its period at a fixed area. The disorder of so small a cell leaves a built-in field of about 0.6 V/nm in the amorphous SiO₂, in r²SCAN. It is one model of many possible local structures.", "method": "Plane-wave PAW DFT in our DFT code, with waves that fade out about a cutoff of 510 eV and end at 561, the one k-point (¼, ¼, ¼) and 0.01 eV of Gaussian smearing. A model of springs sketched routes for this step, with its possible partners and the sides from which they meet. PET-MAD and another learned potential followed those, and proposed 2 routes. The meta-GGA r²SCAN took a single point at each one's top, and relaxed the ends of each, with all atoms free in a fixed lattice. It ran a climbing-image nudged elastic band of five inner images on 1 of them. That path dipped under an end, so it was run again from the dip. The screened hybrid HSE06 then relaxed that route's ends and band again. The values in the double range-separated hybrid HISS are single points on HSE06's structures. A charge's periodic images are removed by this study's own solution of Komsa and Pasquarello's model for layered dielectrics. A band edge is the bulk's in the same functional, lined up by the potential in its layer. Every functional's start, top and end were solved with a search for lower electronic states. This is one step at one site of one model, and another mechanism can be lower. The energies have no vibrations, tunnelling or temperature.", "known_errors": "Against 10 measured activation energies of H₂'s reaction with dangling bonds and of the H's loss, with zero-point terms, HSE06 was 0.35 eV off on average (16% of their size). That missed our marks, but beat predicting no change between like cases. The others' mean misses were: HISS 0.36 eV (17%), r²SCAN 0.39 eV (18%). At the Si and Ge of a channel, its barriers counted from H₂ in the gas were on average 0.33 eV too low (21%), and its energies to free an H atom 0.48 eV too high (18%). Some of the measured barriers count from H₂ dissolved in the oxide, which could move that first error by 0.1 eV (6%) either way. Those are all in Si, SiGe, SiC or SiO₂, and no other material's, passivant's or step's energy was checked. In 162 cases drawn at random, a wider search from another seed found a top over 0.1 eV lower in r²SCAN for 11, by up to 1.05 eV (65% of its barrier). In 124 cases, VASP's r²SCAN barrier on the same structures differed by 0.01 eV on average (0.9%).", "notes": ["The two paths differ in whether Zn52–O188 changes, so some of the functionals' spread may come from that."], "conventions": "The reaction energy is the end's less the start's. Each is this route's own local minimum, with the reactants or the products side by side, and their lowest form can lie well under it. Atoms keep their numbers in the clean stack, but for added ones and the site's own H, which follow those, and z runs across the layers. Each near atom is given in one periodic image, so a bond may cross the cell's edge. An IAO charge is an atom's charge in our DFT code's intrinsic atomic orbitals. This thin cell's gap is wider than the bulk's, so it can hold a carrier on atoms that it would leave in a thick layer.", "bonds_in_HSE06": {"broken": ["In28–O127", "In28–O223", "Zn53–O83", "O207–H246"], "formed": ["In28–O207", "In28–O212", "Zn53–O223", "O83–H246"]}, "barrier_eV": {"HSE06": 0.47, "HISS": 0.51, "r²SCAN": 0.43}, "reverse_barrier_eV": {"HSE06": 0.95, "HISS": 1.1, "r²SCAN": 0.91}, "reaction_energy_eV": {"HSE06": -0.48, "HISS": -0.59, "r²SCAN": -0.48}, "agreement_of_the_functionals": {"spread_of_the_barrier": "0.08 eV, or 17% of HSE06's barrier", "all_give_the_reaction_energy_one_sign": true}, "paths": {"HSE06": {"distance_along_it_angstrom": [0.0, 0.73, 1.58, 2.37, 3.31, 4.34, 5.2], "uncorrected_energy_eV": [0.0, 0.11, 0.29, 0.48, 0.0, -0.36, -0.47], "lengths_angstrom": {"In28–O127": [2.28, 2.71, 3.25, 3.38, 3.5, 3.66, 3.66], "In28–O207": [2.77, 2.6, 2.55, 2.51, 2.37, 2.29, 2.24], "In28–O212": [3.23, 2.96, 2.27, 2.21, 2.21, 2.19, 2.19], "In28–O223": [2.16, 2.21, 2.9, 3.02, 3.07, 3.18, 3.17], "Zn53–O83": [1.94, 1.94, 2.01, 2.13, 2.61, 3.23, 3.37], "Zn53–O223": [2.82, 2.79, 2.45, 2.2, 1.98, 1.91, 1.92], "O83–H246": [2.81, 2.68, 2.47, 1.7, 1.01, 0.97, 0.96], "O207–H246": [0.98, 1.0, 0.99, 0.99, 1.53, 1.87, 2.53]}}, "r²SCAN": {"distance_along_it_angstrom": [0.0, 0.94, 1.94, 2.93, 3.76, 4.67, 5.56], "uncorrected_energy_eV": [0.0, 0.08, 0.22, 0.45, 0.01, -0.34, -0.46], "lengths_angstrom": {"In28–O127": [2.29, 2.53, 3.26, 3.42, 3.53, 3.65, 3.67], "In28–O207": [2.75, 2.65, 2.51, 2.46, 2.33, 2.28, 2.24], "In28–O212": [3.16, 3.02, 2.29, 2.21, 2.21, 2.19, 2.2], "In28–O223": [2.18, 2.2, 2.83, 3.01, 3.05, 3.14, 3.15], "Zn52–O188": [2.92, 2.37, 2.18, 2.23, 2.27, 2.31, 2.25], "Zn53–O83": [1.94, 1.95, 2.01, 2.16, 2.58, 3.18, 3.36], "Zn53–O223": [2.8, 2.77, 2.44, 2.15, 1.99, 1.92, 1.92], "O83–H246": [2.8, 2.73, 2.55, 1.62, 1.01, 0.98, 0.97], "O207–H246": [0.99, 1.0, 1.01, 1.01, 1.54, 1.83, 2.51]}}}, "hydrogen's_vibrations_in_r²SCAN": {"moving_atoms_with_all_others_held": ["H246"], "harmonic_modes_per_cm": {"start": [804, 1189, 3184], "top": [863, 1302, 2804], "end": [679, 931, 3550]}, "note": "The top's unstable mode needs atoms that are held here, so it isn't among these, and the top's zero-point term keeps a mode too many.", "zero_point_energy_to_add_eV": {"barrier": {"H": -0.013, "D": -0.009}, "reverse_barrier": {"H": -0.012, "D": -0.008}, "reaction_energy": {"H": -0.001, "D": -0.001}}}, "rates": {"about": "Estimates as (kT/h) exp(−barrier/kT), with any zero-point term above, and with no entropy or tunnelling. They are for atoms that already lie as at that end, so the supply of a reactant isn't in them. A barrier under 0.15 eV has none, nor has a path with no top between its ends, or an end that is held or that lies over a dip. The isotope ratio is from the harmonic partition functions of the modes above. An error of 0.1 eV is a factor of 18 at 125 °C, and of 6 at 400 °C.", "forward at 125 °C": {"log10_per_second": {"HSE06": 7.1, "HISS": 6.6, "r²SCAN": 7.6}, "spread_in_decades": 1.0, "rate_over_that_with_D_for_every_moving_H": 1.1}, "forward at 400 °C": {"log10_per_second": {"HSE06": 9.7, "HISS": 9.4, "r²SCAN": 10.0}, "spread_in_decades": 0.6, "rate_over_that_with_D_for_every_moving_H": 1.1}, "reverse at 125 °C": {"log10_per_second": {"HSE06": 1.0, "HISS": -0.9, "r²SCAN": 1.6}, "spread_in_decades": 2.5, "rate_over_that_with_D_for_every_moving_H": 1.2}, "reverse at 400 °C": {"log10_per_second": {"HSE06": 6.1, "HISS": 5.0, "r²SCAN": 6.4}, "spread_in_decades": 1.4, "rate_over_that_with_D_for_every_moving_H": 1.1}}, "electrons_in_HSE06": {"gap of amorphous InGaZnO₄, eV": 2.62, "start": {"iao_charges": {"H246": 0.38, "O83": -0.94, "O207": -0.85}}, "top": {"iao_charges": {"H246": 0.36, "O83": -0.92, "O207": -0.83}}, "end": {"iao_charges": {"H246": 0.36, "O83": -0.72, "O207": -1.02}}}, "ends_in_HSE06": {"start": [{"atom": "H246", "bonds_angstrom": {"O207": 0.981}}, {"atom": "O83", "bonds_angstrom": {"Ga18": 1.843, "Zn53": 1.938, "In25": 2.048}, "bond_angles_degrees": [106.6, 108.8, 123.3]}, {"atom": "O207", "bonds_angstrom": {"H246": 0.981, "Si151": 1.692, "Zn53": 2.033}, "bond_angles_degrees": [99.3, 111.6, 114.0]}], "end": [{"atom": "H246", "bonds_angstrom": {"O83": 0.965}}, {"atom": "O83", "bonds_angstrom": {"H246": 0.965, "Ga18": 1.877, "In25": 2.164}, "bond_angles_degrees": [103.6, 115.3, 117.9]}, {"atom": "O207", "bonds_angstrom": {"Si151": 1.636, "Zn53": 1.874, "In28": 2.241}, "bond_angles_degrees": [101.4, 118.6, 135.9]}]}, "near_atoms_in_HSE06_angstrom": {"start": {"H246": [0.49, -0.5, 0.69], "O207": [0.45, 0.45, 0.93], "O83": [-0.43, 0.35, -1.84], "Zn53": [0.45, 1.65, -0.7], "Si151": [-1.01, 0.44, 1.79], "O64": [-0.24, -1.99, 0.1], "Ga18": [0.43, -1.26, -1.55], "O184": [-2.16, -0.02, 0.76], "O196": [2.08, -0.46, -1.25], "In28": [3.17, 0.0, 0.62], "In25": [-2.46, 0.59, -1.67], "O230": [-0.7, -0.58, 2.98], "O244": [-1.2, 1.95, 2.26], "O243": [0.03, 3.29, 0.3], "Si165": [0.6, -3.26, 0.8], "O223": [3.13, 2.09, 0.04], "O212": [2.12, -3.04, 0.38], "O131": [2.68, -0.25, 2.51], "O188": [-2.6, -1.35, -2.58], "O85": [1.25, 2.84, -2.07], "O72": [-1.34, 2.7, -3.44], "Ga19": [0.5, 2.55, -3.73], "O73": [1.25, 1.11, -4.65], "Zn58": [0.05, -0.48, -5.1], "O221": [-1.81, 0.12, -4.95], "O127": [5.35, 0.37, 1.15]}, "top, those over 0.1 Å from the start": {"H246": [0.0, 0.0, 0.0], "O207": [0.42, 0.34, 0.83], "O83": [-0.39, 0.39, -1.61], "Zn53": [0.83, 1.79, -0.57], "O64": [-0.36, -2.11, -0.08], "Ga18": [0.28, -1.32, -1.73], "O196": [2.0, -0.72, -1.43], "In28": [2.63, -0.82, 0.58], "Si165": [0.49, -3.24, 0.75], "O223": [2.92, 2.13, 0.02], "O212": [2.06, -2.95, 0.41], "O188": [-2.47, -1.37, -2.53], "O85": [1.32, 2.9, -2.11], "O127": [5.7, 0.38, 1.31]}, "end, those over 0.1 Å from the start": {"H246": [0.14, 0.84, -1.8], "O207": [0.61, 0.4, 0.65], "O83": [-0.49, 0.19, -2.14], "Zn53": [1.26, 2.05, 0.05], "Si151": [-0.8, 0.37, 1.47], "O64": [-0.36, -2.15, -0.03], "Ga18": [0.29, -1.46, -1.66], "O184": [-2.03, -0.08, 0.5], "O196": [1.98, -0.81, -1.48], "In28": [2.47, -0.86, 0.59], "In25": [-2.55, 0.52, -1.59], "O230": [-0.59, -0.63, 2.72], "O244": [-1.15, 1.85, 2.03], "O243": [0.03, 3.46, 0.34], "Si165": [0.48, -3.32, 0.76], "O223": [3.18, 2.19, 0.07], "O212": [2.04, -3.0, 0.43], "O131": [2.8, -0.26, 2.45], "O85": [1.25, 2.7, -1.96], "O127": [5.83, 0.36, 1.36]}}, "in_a_second_code_eV": {"about": "r²SCAN single points on the same structures, over the start and uncorrected.", "VASP 6.6.1": {"top": 0.45, "end": -0.46}, "our DFT code": {"top": 0.45, "end": -0.46}}, "run_times": ["r²SCAN relaxation in our DFT code (245 atoms): 102 s on 16 vCPUs (AMD EPYC).", "r²SCAN single point with a search for lower states in our DFT code, 4 runs (245 to 246 atoms): 120 to 203 s each on 16 vCPUs (AMD EPYC, Intel Xeon).", "searches for saddles and their ends with a learned potential, and not DFT (246 atoms): 15 s on one shared H100.", "r²SCAN single point in our DFT code, 2 runs (246 atoms): 45 to 50 s each on 16 vCPUs (AMD EPYC).", "r²SCAN relaxation of a reaction's end in our DFT code, 6 runs (246 atoms): 61 to 133 s each on 16 vCPUs (AMD EPYC).", "search of the reaction's routes with the learned potential PET-MAD (246 atoms): 622 s on 16 vCPUs (Intel Xeon).", "r²SCAN elastic band in our DFT code, 2 runs (246 atoms): 636 to 984 s each on 16 vCPUs (AMD EPYC).", "HSE06 relaxation in our DFT code (245 atoms): 22 s on one H200.", "HSE06 single point with a search for lower states in our DFT code, 3 runs (245 to 246 atoms): 35 to 39 s each on one H200.", "HSE06 relaxation of a reaction's end in our DFT code, 2 runs (246 atoms): 19 to 23 s each on one H200.", "HSE06 elastic band in our DFT code (246 atoms): 93 s on one H100.", "HSE06 single point with a search for lower states in our DFT code (246 atoms): 43 s on one H100.", "HISS single point with a search for lower states in our DFT code, 3 runs (245 to 246 atoms): 57 to 61 s each on one H200.", "HISS single point with a search for lower states in our DFT code (246 atoms): 71 s on one H100.", "r²SCAN displacements of hydrogen in our DFT code, 3 runs (246 atoms): 152 to 153 s each on 16 vCPUs (AMD EPYC)."]}